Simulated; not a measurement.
{"formula": "SmPd2Al3", "space_group": "P6/mmm", "property": "sound speeds, the Debye temperature, and rough estimates of the thermal conductivity", "method": {"name": "Christoffel's equation for sound, starting from the crystal as relaxed in vdW-DF2", "program": "VASP 6.6.1", "run_in": "vdW-DF2", "by_quantity": ["Debye temperature, longitudinal speed of sound, transverse speed of sound: vdW-DF2, from the elastic constants"], "in_general": "The elastic constants, from strained cells in the ground state's own method, give the speeds and the Debye temperature. Cahill's model gives the conductivity of a glass, and Slack's formula a rough one for the crystal, with no scattering calculated and the anharmonicity guessed from Poisson's ratio. In our test on 51 measured crystals, with r²SCAN's elastic constants, Slack's was typically off by a factor of 2.6, either way. The ground state's own program gives the stresses. Our own scripts fit the elastic constants to them, and apply the published formulas.", "caveats": ["Our PAW files hold the 4f electrons of Sm in the core, as those of a trivalent ion, so its 4f moments and levels are left out unless a method treats that shell by name."]}, "values": {"longitudinal_sound_speed_of_a_polycrystal_in_km/s": 4.96, "shear_sound_speed_of_a_polycrystal_in_km/s": 2.7, "Debye_mean_of_the_sound_speeds_in_km/s": 3.01, "highest_sound_speed_in_any_direction_in_km/s": 5.35, "lowest_sound_speed_in_any_direction_in_km/s": 2.65, "acoustic_impedance_of_a_polycrystal_in_MRayl": 31.9, "Debye_temperature_from_the_elastic_constants_in_K": 335, "least_lattice_thermal_conductivity_at_300_K_by_Cahill's_model_in_W/(m_K)": 0.74, "lattice_thermal_conductivity_at_300_K_by_Slack's_formula_in_W/(m_K)": null}, "structure": {"cell": {"a": 5.535, "c": 4.325}, "sites": [["Sm", "1a", 0, 0, 0], ["Pd", "2c", "1/3", "2/3", 0], ["Al", "3g", 0.5, 0, 0.5]], "relaxed_in": "vdW-DF2", "starting_structure": "a measured one from the Crystallography Open Database"}, "notes_on_the_results": {"notes": ["Sound, from the elastic constants by VASP's vdW-DF2: in a polycrystal 4.96 km/s lengthwise and 2.70 in shear, from a bulk modulus of 95.6 GPa, a shear modulus of 46.9 GPa and a density of 6.43 g/cm³. Its acoustic impedance is 31.9 MRayl.", "The three waves' speeds in km/s are 4.87, 2.65 and 2.65 along a; 5.35, 2.65 and 2.65 along c. Over all directions they range from 2.65 to 5.35.", "Debye temperature: 335 K, from a mean speed of 3.01 km/s, which is over the single crystal's directions and weights the slowest waves most.", "Cahill's model gives 0.74 W/(m K) at 300 K for the conductivity that its lattice would have as a glass, which is roughly the least that it could have.", "In vdW-DF2 it is a metal, whose electrons carry and scatter heat, so Slack's estimate is left out."]}, "run_times": {"this_calculation": ["The learned potential PET-OMat, finite-difference Hessian to precondition DFT's relaxation, 4 runs (6 atoms): 1 to 9 s each on 4 vCPUs (AMD EPYC), summing to 20 s.", "VASP, vdW-DF2 relaxation in a fixed cell for the elastic constants, 4 runs (6 atoms, 2,304 k-points): from 84 s (1 step) to 15 min (3 steps) on 16 vCPUs, summing to 29 min.", "Together these used 7.8 vCPU-hours."]}}